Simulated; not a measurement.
{"formula": "La8SbAs3Te4", "space_group": "R-3m", "property": "optical response and colour of a metal", "method": {"name": "r²SCAN+rVV10", "program": "dft", "known_error": "In our tests on 21 metals, its reflectance near 633 nm missed the measured one by 4 percentage points in the median, but by 19 to 28 in copper, TiN and AuAl₂, and in an earlier test by 38 in VN."}, "notes": ["The spectrum is that of independent particles, without local fields or spin–orbit coupling. The free electrons' damping isn't calculated, but taken as 0.1 eV. The transitions between bands are smeared by 0.1 eV, and their lifetimes, which would smooth peaks and dips, are left out.", "A reflectance is a flat surface's at normal incidence, and the colour is that of its mirror reflection in daylight. They and ε are means over polarisations. The film is free-standing and has that mean ε, and the sunlight is AM1.5G. The sphere is far smaller than the wavelength, and a value for a range is a mean over photon energy.", "r²SCAN+rVV10 misplaces the f levels of La, so the transitions from or to them are unreliable.", "The lowest plasmon is taken as the first energy at which ε₁ rises through zero with an ε₂ under 2, or under 5 if that zero is sharp. The strongest peak of energy loss can lie far higher."], "structure": {"cell": {"a": 8.946, "c": 22.324}, "sites": [["La", "6c", 0, 0, 0.259], ["La", "18h", 0.162, 0.838, 0.5903], ["Sb", "3a", 0, 0, 0], ["As", "9e", 0.5, 0, 0], ["Te", "3b", 0, 0, 0.5], ["Te", "9d", 0.5, 0, 0.5]], "relaxed_in": "r²SCAN+rVV10", "starting_structure": "a calculated one from the Alexandria database"}, "values": {"unscreened_plasma_energy_of_free_electrons_eV": 3.19, "least_unscreened_plasma_energy_over_polarisations_eV": 2.89, "polarisation_of_plasmon_and_onset": "across c", "lowest_plasmon_eV": 1.35, "interband_onset_eV": null, "width_of_clear_window_above_plasmon_eV": 0.3, "reflectance_percent": {"450 nm": 29, "550 nm": 28, "633 nm": 24, "650 nm": 22}, "permittivity_at_633_nm": {"ε1": 7.9, "ε2": 2.4}, "interband_ε2": {"0.5 eV": 12, "0.75 eV": 6.3, "1 eV": 2.8, "1.25 eV": 1.3, "1.5 eV": 0.91, "2 eV": 2.7, "3 eV": 6.9, "5 eV": 8.5}, "colour_CIELAB": {"L*": 60, "a*": -4, "b*": -2, "C*": 5}, "sunlight_absorbed_by_an_opaque_piece_percent": 63, "daylight_through_a_10_nm_film_percent": 57, "width_of_hyperbolic_range_eV": 0.0, "absorption_of_a_small_sphere_in_water_um2_per_um3": {"400 to 700 nm": 8.3, "700 to 1350 nm": 16}, "mean_interband_ε2_from_800_to_2500_nm": 4.1}, "ground_state": {"method": "r²SCAN+rVV10", "program": "dft", "energy_above_hull_meV_per_atom": 9, "magnetic_order": "none"}, "notes_on_the_results": {"notes": ["The free electrons' plasma energy is 3.19 eV (3.3 across c and 2.9 along c). The plasmon is given for light polarised across c, where the crystal conducts best. With the transitions between bands, the lowest plasmon lies at 1.35 eV, where that polarisation's ε₁ rises through zero and ε₂, with the free electrons' part, is 1.2. By axis, the lowest plasmons are: 1.35 eV across c and 1.32 eV along c.", "Up to 8 eV, the mean ε₂ of the transitions between bands has a local peak of 9.5 at 4.5 eV. For light polarised across c, the ε₂ of the transitions between bands is already over 1 at 0.3 eV, the lowest energy that is looked at, so no onset is given. But it falls under 1 higher up. Counting only energies below 5 eV, it stays there longest from 1.22 eV, and that stretch ends at 1.64 eV. It stays under 1 from the plasmon up to 1.64 eV, which is a clear window of 0.30 eV.", "Between 0.5 and 5 eV, a small sphere of it in water absorbs with its most prominent peak at 1.18 eV, where its cross-section for each volume is 60 μm² per μm³ and ε is −3.4 + 1.8i for the polarisation that absorbs most. The sphere's plasmon needs ε₁ near −3.5 and a small ε₂.", "From 5.84 eV to 5.92 eV, ε₁ is negative for one polarisation and positive for another. But to count as hyperbolic it has to be larger in size than ε₂ in both, and no such range is 0.05 eV wide. Within that stretch it comes nearest at 5.88 eV, where ε is 0.37 + 9.7i across c and −0.37 + 8.8i along c."]}, "run_times": {"this_property": ["r²SCAN+rVV10 single point with independent-particle optics (16 atoms, 5×5×5 k-mesh, 341 bands, k·p interpolation between the k-points): 1.9 min on 16 vCPUs (AMD EPYC)."]}}